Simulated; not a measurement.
{"formula": "LaPO4", "space_group": "P2_1/c", "property": "a structure, formation energy and energy above competing phases from up to four learned potentials", "method": {"name": "a look by learned potentials, starting from the crystal as relaxed in r²SCAN", "program": "UPET 0.3.1; MACE 0.3.16; ASE 3.30", "run_in": "the learned potential PET-MAD", "as_run": ["Learned potentials relaxed the crystal again, with its symmetry kept, so the structure and all values here come from their relaxations and not from DFT's. They give no moments and no gap. This is PET-MAD's structure."], "in_general": "Up to four learned potentials, and not DFT, relax the crystal, its elements and its likeliest competing phases: PET-MAD 1.6 and PET-OMATPES, which learned r²SCAN, and PET-OMat and MACE-MPA-0, which learned PBE. The first that suits it gives the values. None has dispersion or tells magnetic orders apart. For nine in ten dense, nonmagnetic crystals, volume was within 1% of r²SCAN's, and energy above competing phases within 25 meV per atom. ASE relaxes each structure, and our own scripts compare their energies. A gas is taken as a solid, with a fixed correction to r²SCAN's gas in the potentials that learned that functional."}, "notes": ["potential | learned from | space group | volume (Å³ per atom) | formation energy (eV per atom) | height above the lowest mixture (meV per atom) | height above the formula's lowest other listed structure (meV per atom)", "Fixed settings of the potentials' relaxations of a crystal and its competing phases, unless a run says otherwise: BFGS moves the atoms and the cell together, in steps of up to 0.15 Å, until the forces are under 0.003 eV/Å or ten energies in a row lie within 0.04 meV per atom. It stops after 300 steps, or fewer in a cell of over 20 atoms, and has then settled only if its energy moved by under 2 meV per atom in the last fifth of those steps."], "values": {"volume_in_a_learned_potential_at_its_own_relaxed_structure_in_Å³_per_atom": 12.83, "formation_energy_in_a_learned_potential_at_its_own_relaxed_structures_in_eV_per_atom": -3.294, "energy_above_competing_phases_in_a_learned_potential_at_its_own_relaxed_structures_in_meV_per_atom": -176}, "structure": {"cell": {"a": 6.511, "b": 7.098, "c": 8.299, "beta": 126.42}, "sites": [["La", "4e", 0.1818, 0.16, 0.2826], ["P", "4e", 0.3078, 0.6637, 0.1953], ["O", "4e", 0.1172, 0.6694, 0.6194], ["O", "4e", 0.1959, 0.5078, 0.2507], ["O", "4e", 0.3292, 0.6074, 0.0264], ["O", "4e", 0.4187, 0.215, 0.1291]], "relaxed_in": "r²SCAN", "starting_structure": "a measured one from the Crystallography Open Database"}, "notes_on_the_results": {"notes": ["Learned potentials relaxed the crystal again, with its symmetry kept, so the structure and all values here come from their relaxations and not from DFT's. They give no moments and no gap. This is PET-MAD's structure.", "Relaxed LaPO₄: space group P2_1/c, 24 atoms in the primitive cell, 12.83 Å³ per atom, 5.05 g/cm³", "{\"group\": \"P2_1/c\", \"cell\": {\"a\": 6.515, \"b\": 7.082, \"c\": 8.298, \"beta\": 126.47}, \"sites\": [[\"La\", \"4e\", 0.1804, 0.1598, 0.282], [\"P\", \"4e\", 0.307, 0.6639, 0.1946], [\"O\", \"4e\", 0.1151, 0.6695, 0.6185], [\"O\", \"4e\", 0.1971, 0.5073, 0.2514], [\"O\", \"4e\", 0.3275, 0.6081, 0.0251], [\"O\", \"4e\", 0.4198, 0.2161, 0.1302]]}", "Neighbours: La has 9 O at 2.48 to 2.78 Å [1 more O at 3.18 Å]. P has 4 O (1 at 1.53, 2 at 1.54 and 1 at 1.55 Å). O1 has 1 P at 1.55 Å and 3 La (1 at 2.60, 1 at 2.67 and 1 at 2.78 Å). O2 has 1 P at 1.54 Å and 2 La at 2.48 and 2.55 Å. O3 has 1 P at 1.54 Å and 2 La at 2.51 and 2.62 Å. O4 has 1 P at 1.53 Å and 2 La at 2.49 and 2.55 Å.", "PET-MAD | r²SCAN | P2_1/c | 12.83 | −3.294 | −176 | −42", "PET-OMATPES | r²SCAN | P2_1/c | 12.78 | −3.303 | −175 | −39", "PET-OMat | PBE | P2_1/c | 13.13 | −3.042 | −139 | −8", "MACE-MPA-0 | PBE | P2_1/c | 13.15 | −2.985 | −133 | −10", "Each potential's energies are on its own scale. It relaxed the elements too, and the listed phases that were likeliest to compete: 4 compounds of other formulas and 3 other structures of this formula. In PET-MAD the energy above these competing phases is −176 meV per atom, which is the height above the mixture.", "In PET-MAD and PET-OMATPES, the lowest mixture is 63% La₂P₄O₁₃ (from the Materials Project, space group C2/c) and 37% La₃O₃(PO₄) (from the Materials Project, space group C2/m, relaxed from Cm), by atoms. In PET-OMat and MACE-MPA-0, it is 63% La₂P₄O₁₃ (from the Materials Project, space group C222_1) and 37% La₃O₃(PO₄) (from the Materials Project, space group C2/m, relaxed from Cm), by atoms. In each potential, the formula's lowest other listed structure is LaPO₄ (from the Materials Project, space group P6_222).", "Relaxing the crystal took 14 steps in PET-MAD, 17 steps in PET-OMATPES (from PET-MAD's result), 22 steps in PET-OMat and 21 steps in MACE-MPA-0."]}, "run_times": {"this_calculation": ["The learned potentials MACE-MPA-0, PET-MAD, PET-OMat and PET-OMATPES, relaxation in each, 13 runs: from 22 s (4 atoms) to 5.7 min (76 atoms) on 4 vCPUs, summing to 17 min."]}}